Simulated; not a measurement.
{"formula": "MoCrRh2", "space_group": "I4/mmm", "property": "electric field gradients and quadrupole couplings", "method": {"name": "r²SCAN", "program": "dft", "known_error": "In our tests on 74 crystals, none a known magnet or with a U, 83 quadrupole couplings lay typically 10% from the measured ones, but small ones can be far off, and in four salts with nearly degenerate d orbitals Fe's Mössbauer splittings were mostly 1.6 to 3 times too large."}, "notes": ["The gradients are for atoms at rest. Vzz is the tensor's principal value of largest size. A coupling is the size of eQVzz/h, for the isotope's tabulated quadrupole moment Q (Stone, IAEA, INDC(NDS)-0833, 2021).", "The gradients are those of the magnetic state, whose order, uneven filling of the orbitals or slight distortion can give a site a gradient or an asymmetry that the structure's symmetry forbids. Where it makes a site's atoms differ, the largest is given. An NQR line leaves out the hyperfine field of that order, which would split it.", "The remaining notes are on the crystal's structure and ground state.", "r²SCAN puts the magnetic metals Cr, Fe and Co too low in energy beside many of their compounds, so one that has been made can seem unstable, most of all where that element is among its competing phases.", "r²SCAN can give a metal moments that are too large, or that the real one lacks, and can choose the wrong order."], "caution": "Some of these results are doubtful; see the notes after them.", "values": {"sites": {"Mo": {"Vzz_1e21_V_per_m2": 1.02, "asymmetry": 0.0, "isotope": "95Mo", "quadrupole_coupling_size_MHz": 0.541, "highest_NQR_line_MHz": 0.162}, "Cr": {"Vzz_1e21_V_per_m2": -0.64, "asymmetry": 0.0, "Vzz_axis": "along c", "isotope": "53Cr", "quadrupole_coupling_size_MHz": 2.32, "highest_NQR_line_MHz": 1.16}, "Rh": {"Vzz_1e21_V_per_m2": 1.69, "asymmetry": 0.0}}}, "structure": {"cell": {"a": 3.835, "c": 7.577}, "sites": [["Mo", "2a", 0, 0, 0], ["Cr", "2b", 0, 0, 0.5], ["Rh", "4d", 0, 0.5, 0.25]], "relaxed_in": "r²SCAN", "starting_structure": "a calculated one from the Alexandria database"}, "ground_state": {"method": "r²SCAN", "program": "dft", "energy_above_hull_meV_per_atom": 80, "magnetic_order": "antiferromagnetic"}, "notes_on_the_results": {"notes": ["By Löwdin's projections, Cr's d orbitals hold 4.99 electrons, and dxy + dx²−y² − (dxz + dyz)/2 − dz² is +0.05, with z along the axis of Vzz. These counts move charge from anions to cations, so they compare only between sites with like neighbours, and to about 0.03 electron. A positive imbalance makes Vzz more positive, but uneven p orbitals, which aren't counted, often outweigh it.", "At Mo and Rh, a coarser mesh of k-points may change the gradient by up to a quarter, or by 0.04 × 10²¹ V/m² where it is small."]}, "run_times": {"this_property": ["r²SCAN single point with electric field gradients, 2 runs (8 atoms, spin-polarised): 13 s (1,690 k-points) and 20 s (3,584 k-points) on 16 vCPUs (AMD EPYC).", "r²SCAN single point (8 atoms, 810 k-points, spin-polarised): 49 s on 4 vCPUs (Intel Xeon).", "Together these used 12 vCPU-minutes."]}}